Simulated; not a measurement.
{"formula": "WS2", "space_group": "P6_3/mmc", "property": "point defect", "of": {"defect": "Zr on W's site"}, "method": {"name": "HSE06 supercell at one k-point, with the atoms relaxed from where r²SCAN+rVV10 left them after a search in PBEsol, and corrected for its size, with r²SCAN+rVV10's changes of energy in a larger supercell of 114 atoms", "program": "VASP 6.6.1, with our DFT code for the band gap and the permittivities, our DFT code for the step to the valence-band top and the gap's change on relaxing, and pydefect 0.10.1 for the correction", "known_error": "Twelve levels of V to Ni in five semiconductors, none an oxide or halide, lay 0.2 eV too near the valence band on average and up to 0.75; those tests had no larger supercell, no relaxation in the hybrid and no 4d or 5d guest. This method failed a later check on impurities of many sorts, though it would have passed without the cases in Ge. It missed 11 of 52 measured levels, and we allowed at most a fifth. With each missed one put at a band edge, it was off by 17% of the gap on average, and a guess of mid-gap by 24%. That leaves out 54 more, which it hadn't settled or hadn't been run for. Of the 33 in hosts other than Ge it missed 2, and was off by 9%, against that guess's 24%. Any check of this hybrid's levels against measurement, here or in the notes, used r²SCAN's step from the supercell's highest filled level to the valence-band top. None was repeated with the hybrid's own step, which is used here. That step is calculated in our DFT code, and is taken to be the same in VASP."}, "notes": ["Charges from +2 to −2 were calculated, in a supercell of 54 atoms whose images lie 9.5 Å apart. There, at one mean-value k-point, away from Γ, VASP relaxed 21 defect structures with PBEsol, and then, with r²SCAN+rVV10, the best at each charge that the defect held. A relaxation stops, often at its first step in the second functional, once it is predicted to gain under 4 meV more in the first or 8 meV in the second, and that gain is counted. One that runs out of steps may have up to 50 meV left. The size correction (after Kumagai and Oba) uses a static permittivity of 5.4 to 13.3 by axis.", "Where Zr has a partly filled d or f shell, its levels are less sure, since its starting structures and spins come from semilocal functionals, and a hybrid too can misplace such a shell.", "Each charge's spin was chosen at a k-point that splits degenerate levels, and in PBEsol unless another came close there, so a higher one may be the true one. An electron that might trap itself beside it wasn't sought. Only the nearest neighbours are listed, so longer bonds may be left out.", "The remaining notes are on the crystal's structure and ground state.", "The gap in r²SCAN+rVV10 is typically 20 to 30% too narrow, by our tests."], "values": {"host_band_gap_eV": 1.55, "stable_charges": [0, -1, -2], "transition_levels": [{"charges": "0/-1", "above_valence_band_eV": 0.23, "below_conduction_band_eV": 1.32}, {"charges": "-1/-2", "above_valence_band_eV": 0.8, "below_conduction_band_eV": 0.74}], "capture_of_a_carrier": {"charge_before": -2, "captures": "hole", "zero_phonon_line_eV": 0.8, "relaxation_energy_eV": 0.02, "mean_phonon_energy_meV": null, "huang_rhys_factor": null, "classical_barrier_to_nonradiative_capture_eV": null, "emission_peak_if_radiative_eV": 0.79, "emission_width_at_300_K_eV": 0.07}}, "structure": {"cell": {"a": 3.17, "c": 12.492}, "sites": [["W", "2c", "1/3", "2/3", 0.25], ["S", "4f", "1/3", "2/3", 0.6249]], "relaxed_in": "r²SCAN+rVV10", "starting_structure": "a measured one from the Crystallography Open Database"}, "ground_state": {"method": "r²SCAN+rVV10", "program": "our DFT code", "energy_above_hull_meV_per_atom": 0, "magnetic_order": "none"}, "notes_on_the_results": {"notes": ["VASP then relaxed the perfect cell and five of the defect's structures in HSE06, on the same lattice but without dispersion forces. The perfect cell's atoms moved by up to 0.02 Å, which gained 0.13 eV, and the defect's structures were given the same moves beforehand. The valence-band top is the perfect cell's highest level, moved by HSE06's own step from its k-point to the true top. The gap of 1.55 eV is HSE06's by our DFT code on r²SCAN's structure, less the 0.03 eV by which relaxing narrowed it in the crystal's own cell. These values leave out spin–orbit coupling, which narrows the ground state's gap by 0.05 eV. The step from the perfect cell's highest filled level to the valence-band top is 0.39 eV, by two HSE06 runs in our DFT code: the relaxed perfect supercell at its one k-point, and the crystal's own cell on a k-mesh, with its atoms given that part of the supercell's moves which keeps the crystal's symmetry. Having only one k-point shifts that level, usually downwards through the exact exchange, and counting the step from it cancels that error.", "With r²SCAN+rVV10, VASP also relaxed the states that are stable or nearly so in a larger supercell, of 114 atoms whose images lie 13.8 Å apart, and corrected them likewise. That changed their energies by −0.17 eV at 0, −0.16 eV at −1 and −0.18 eV at −2. HSE06 wasn't run in that cell, and its energies at those charges are given the same changes.", "As the Fermi level rises through the gap, the defect's charge goes from 0 to −1, then −2. (0/−1) lies 0.23 eV above the valence-band top and 1.32 eV below the conduction-band bottom. (−1/−2) lies 0.80 eV above the valence-band top and 0.74 eV below the conduction-band bottom. No positive state was found to be stable in the gap.", "Counting from the valence-band top, the study from r²SCAN+rVV10's energies, in HSE06's gap of 1.58 eV on r²SCAN's structure, has (0/−1) at 0.33 eV; (−1/−2) at 0.80 eV. Not all of that study's levels are settled.", "At a charge of 0, it has 6 S at 2.48 Å, where W had 6 S at 2.40 Å. At a charge of −1, with one unpaired electron and 78% of the atoms' spin on six W and one Zr, it has 6 S at 2.49 Å, where W had 6 S at 2.40 Å. At a charge of −2, it has 6 S at 2.49 Å, where W had 6 S at 2.40 Å.", "In HSE06 some of the charge is in a band at a charge of +2, so that state is left out.", "The defect's own relaxation in HSE06 gained 0.00 eV at +1, 0.00 eV at 0, 0.00 eV at −1 and 0.00 eV at −2.", "At a charge of −2 the defect can capture a hole from the valence-band top, which frees 0.80 eV. The atoms then move, by 0.3 amu^½ Å in mass-weighted distance, and give 0.02 eV to phonons, so the emission peaks at 0.79 eV. They relax too little within the cell for the phonons' energy to be told from noise, but by a classical estimate the band is 0.07 eV wide at half its height at 300 K. As it came, that energy is 46 meV, for a Huang–Rhys factor of 0.4, which is only for information. The two states' parabolas cross 9.2 eV up, which is the classical barrier to capture without light. Any error in HSE06's gap passes into these energies. This isn't the light of a transition within Zr's own d or f shells, which wasn't calculated. With so little relaxation the barrier can't be told from noise either. In our one test, HSE06 put the emission of C in GaN 0.6 eV too low.", "The functionals r²SCAN+rVV10 and HSE06 agree that this defect can turn negative (an acceptor level), and that it is stable at a charge of 0, −1 and −2. A level counts here however deep it is, and needn't dope the crystal. Further charges may be stable in r²SCAN+rVV10. The one level that can be compared is (−1/−2): r²SCAN+rVV10 and HSE06 put it 51% and 52% of the way up their gaps, and differ by 1% of the gap. Levels that aren't settled in r²SCAN+rVV10 are left out of this comparison, and the functionals may differ more on those. These results aren't independent: the hybrid starts from r²SCAN+rVV10's structures and spins and tries no other charge, and r²SCAN+rVV10 takes HSE06's band edges. The defect wasn't calculated in DD-RSH-CAM."]}, "run_times": {"this_property": ["Our DFT code, r²SCAN single point, 2 runs (6 atoms): 5 s (98 k-points) and 5 s (432 k-points) on 4 vCPUs (AMD EPYC).", "Our DFT code, r²SCAN single point with band energies, 4 runs (6 atoms): from 4 s (98 k-points, bands at 7 k-points) to 5 s (98 k-points, bands at 21 k-points) on 4 vCPUs (AMD EPYC), summing to 18 s.", "Our DFT code, HSE06 single point with band energies (6 atoms, 243 k-points, bands at 4 k-points): 33 s on 16 vCPUs (AMD EPYC).", "Our DFT code, r²SCAN DFPT Γ-point phonons, permittivity and Born charges with their ground state (6 atoms, 243 k-points, further k-points of its own for the field's response): 18 s on 16 vCPUs (AMD EPYC).", "pydefect, finite-size charge corrections, 31 runs: 2 to 4 s each on 4 vCPUs, summing to 74 s.", "Our DFT code, HSE06 single point of the perfect supercell for the step to the valence-band top (54 atoms, 1 k-point): 24 s on 16 vCPUs (Intel Xeon).", "Our DFT code, HSE06 single point with band edges, on the relaxed atoms, for the step to the valence-band top (6 atoms, 162 k-points): 11 s on 16 vCPUs (Intel Xeon).", "Our DFT code, HSE06 single point with band edges for the step to the valence-band top (6 atoms, 162 k-points): 6 s on 16 vCPUs (Intel Xeon).", "Its runs, timed or not, include those on the perfect crystal, and the semilocal search for the defect's structures."]}}